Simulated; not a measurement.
{"material": "amorphous Ta₀.₆P₀.₄O₂.₅ on Si", "family": "amorphous insulators on silicon, germanium and other cubic channels", "design": {"channel": "Si", "host": "Ta", "guest": "P", "share": 0.4, "nitrogen": 0}, "what": "one cell of amorphous Ta₀.₆P₀.₄O₂.₅", "formula": "Ta18O75P12", "method": "Quenched from the melt with the learned potential PET-MAD, which also gave the vibrations, and relaxed with its cell in r²SCAN (our DFT code). The gap with vibrations is from one snapshot, so its difference from the gap at rest is noisy. A gap is at Γ. It passes over one filled level for every 20 anions, and up to as many empty ones that are spread over fewer than ten atoms. The optical permittivity is from r²SCAN in VASP.", "check_against_measurements": {"summary": "This method failed its check, against internal photoemission from one group on 12 channels and photoemission from seven groups on silicon. Between channels, a change in the insulator's conduction edge over the channel's valence edge was 0.68 eV off (root mean square), where 0.5 was allowed and predicting no change gives 0.70. A change of insulator was 0.69 eV off for electrons, against 0.64, and 0.87 for holes, against 0.92. Without silica, both were about twice as far off as predicting no change. Against internal photoemission, the conduction edges of insulators other than silica lay 0.5 eV too low on silicon, on average, and 0.5 eV too high on germanium. Barriers for holes were 0.7 eV too high on average, and Al₂O₃'s and HfO₂'s on silicon 0.9 to 2.3 eV too high. Nine of the alloy channels weren't compared, SiGe among them. The channel's gap, which the barrier for electrons subtracts, is unchecked, as are the density, the permittivity and the bonds.", "properties": {}}, "caveats": ["By our own rule, a cell is partly crystallised if its cations' strongest Bragg peak is over half a perfect crystal's. Glassy ones have 0.15 to 0.4 of it, and some lie between.", "The hybrid's gaps of these glasses can miss those of real films by about 2 eV either way. Silica's is 9.9 eV against a measured 8.9 (Afanas'ev and Stesmans, 2000)."], "quench_ps": 13.8, "partly_crystallised": false, "density_g_cm3": 4.875, "optical_permittivity_zz": 3.098, "gap_ev": {"r2scan": 4.055, "hse06": 5.082, "dielectric_dependent_pbe0": 6.541, "dielectric_dependent_pbe0_with_vibrations": 6.205}, "cations": {"P": {"anions_around": 4.0, "median_bond_angstrom": 1.532}, "Ta": {"anions_around": 5.944, "median_bond_angstrom": 1.991}}, "largest_force_left_ev_angstrom": 0.087, "structure_from_learned_potential": {"lattice_angstrom": [[11.95, 0.0, 0.0], [0.0, 11.95, 0.0], [0.0, 0.0, 11.95]], "sites_fractional": [["P", 0.553, 0.3173, 0.5011], ["O", 0.537, 0.6667, 0.9798], ["O", 0.4776, 0.1654, 0.8327], ["P", 0.09, 0.3076, 0.7826], ["O", 0.4157, 0.1153, 0.033], ["O", 0.5446, 0.3316, 0.0887], ["O", 0.9556, 0.9597, 0.5558], ["O", 0.844, 0.4519, 0.6236], ["O", 0.9191, 0.8062, 0.8359], ["O", 0.8595, 0.1339, 0.9391], ["O", 0.1526, 0.7005, 0.8844], ["O", 0.2232, 0.669, 0.4582], ["O", 0.7477, 0.6935, 0.9579], ["O", 0.8404, 0.9313, 0.0079], ["Ta", 0.5393, 0.5771, 0.3858], ["P", 0.8911, 0.0444, 0.0248], ["O", 0.3295, 0.128, 0.4386], ["O", 0.8963, 0.7629, 0.6004], ["P", 0.5763, 0.1456, 0.3237], ["Ta", 0.6662, 0.4385, 0.1458], ["O", 0.0909, 0.3778, 0.8846], ["P", 0.9461, 0.6938, 0.5031], ["Ta", 0.1215, 0.6394, 0.3245], ["O", 0.9806, 0.6033, 0.2686], ["O", 0.2248, 0.5715, 0.2105], ["O", 0.5448, 0.0541, 0.6696], ["O", 0.4275, 0.9036, 0.5292], ["Ta", 0.8147, 0.6354, 0.266], ["O", 0.7834, 0.3011, 0.3789], ["O", 0.0352, 0.8287, 0.0428], ["O", 0.6693, 0.6521, 0.3456], ["O", 0.6964, 0.1159, 0.2973], ["Ta", 0.1798, 0.1003, 0.7211], ["Ta", 0.4149, 0.2657, 0.1181], ["O", 0.2095, 0.9347, 0.0951], ["O", 0.2777, 0.1006, 0.8648], ["O", 0.8509, 0.641, 0.4356], ["O", 0.0493, 0.9586, 0.2125], ["O", 0.5056, 0.1516, 0.2195], ["Ta", 0.0296, 0.0559, 0.4667], ["P", 0.6477, 0.6277, 0.0109], ["O", 0.202, 0.2699, 0.7345], ["P", 0.2256, 0.471, 0.1318], ["Ta", 0.3788, 0.7515, 0.4764], ["Ta", 0.8449, 0.1601, 0.7764], ["O", 0.6705, 0.4956, 0.9925], ["O", 0.0262, 0.6047, 0.555], ["Ta", 0.0951, 0.5686, 0.8937], ["O", 0.8494, 0.7438, 0.1559], ["O", 0.159, 0.2129, 0.3623], ["Ta", 0.4372, 0.0558, 0.5489], ["Ta", 0.1727, 0.6595, 0.6261], ["P", 0.0816, 0.9354, 0.0914], ["Ta", 0.9672, 0.875, 0.7061], ["O", 0.8509, 0.3364, 0.7983], ["O", 0.7434, 0.2966, 0.1549], ["O", 0.3109, 0.0594, 0.647], ["O", 0.028, 0.1913, 0.7932], ["O", 0.1599, 0.7701, 0.2471], ["O", 0.9541, 0.3076, 0.236], ["O", 0.5892, 0.9839, 0.8673], ["O", 0.6739, 0.6202, 0.1412], ["O", 0.3351, 0.8555, 0.3483], ["O", 0.1463, 0.3808, 0.1804], ["O", 0.97, 0.6242, 0.9865], ["O", 0.4757, 0.2385, 0.561], ["O", 0.0988, 0.7854, 0.6714], ["O", 0.8667, 0.0941, 0.1396], ["Ta", 0.8914, 0.7574, 0.9968], ["O", 0.5648, 0.4701, 0.2621], ["O", 0.3417, 0.4168, 0.1225], ["O", 0.0216, 0.7573, 0.4208], ["O", 0.5376, 0.0639, 0.4139], ["O", 0.6674, 0.3248, 0.5577], ["O", 0.0929, 0.9766, 0.7516], ["O", 0.1873, 0.512, 0.0174], ["O", 0.1674, 0.5495, 0.7334], ["O", 0.5692, 0.2673, 0.3775], ["O", 0.8733, 0.0133, 0.748], ["O", 0.8573, 0.1961, 0.6133], ["O", 0.9423, 0.5348, 0.7952], ["O", 0.2696, 0.0761, 0.2453], ["O", 0.3378, 0.2683, 0.2733], ["P", 0.2798, 0.1699, 0.3303], ["Ta", 0.8348, 0.3202, 0.5228], ["O", 0.1061, 0.1334, 0.5806], ["O", 0.134, 0.48, 0.3805], ["O", 0.3496, 0.2807, 0.9577], ["O", 0.0221, 0.3721, 0.6876], ["Ta", 0.0742, 0.3484, 0.3295], ["O", 0.8001, 0.4856, 0.2293], ["Ta", 0.8314, 0.2077, 0.2523], ["P", 0.376, 0.1605, 0.9187], ["O", 0.3199, 0.7229, 0.6236], ["P", 0.909, 0.4315, 0.7339], ["O", 0.0259, 0.034, 0.0173], ["O", 0.5108, 0.4371, 0.4807], ["O", 0.5126, 0.6773, 0.5156], ["O", 0.1441, 0.9691, 0.4046], ["P", 0.5769, 0.0795, 0.7936], ["O", 0.4122, 0.649, 0.3401], ["O", 0.6831, 0.1577, 0.7824], ["O", 0.9276, 0.1238, 0.3701], ["Ta", 0.2152, 0.916, 0.2709], ["O", 0.9799, 0.3399, 0.4604]]}, "structure_after_r2scan": {"lattice_angstrom": [[11.947, 0.349, 0.148], [0.349, 11.773, 0.268], [0.148, 0.268, 11.71]], "sites_fractional": [["P", 0.556, 0.315, 0.5032], ["O", 0.5994, 0.6491, 0.8409], ["O", 0.4779, 0.1562, 0.8302], ["P", 0.0883, 0.2968, 0.7932], ["O", 0.427, 0.1143, 0.0412], ["O", 0.5411, 0.3507, 0.0734], ["O", 0.9388, 0.9567, 0.577], ["O", 0.8338, 0.431, 0.6213], ["O", 0.8991, 0.8071, 0.847], ["O", 0.8456, 0.1363, 0.9567], ["O", 0.0775, 0.705, 0.7863], ["O", 0.2363, 0.6636, 0.4718], ["O", 0.7408, 0.7076, 0.9842], ["O", 0.8388, 0.9324, 0.0382], ["Ta", 0.5511, 0.586, 0.3868], ["P", 0.8881, 0.0469, 0.0453], ["O", 0.324, 0.1326, 0.4398], ["O", 0.9064, 0.7482, 0.6145], ["P", 0.5816, 0.1562, 0.3226], ["Ta", 0.6537, 0.4579, 0.1204], ["O", 0.0788, 0.3779, 0.8898], ["P", 0.9505, 0.6753, 0.5166], ["Ta", 0.1406, 0.6321, 0.344], ["O", 0.9989, 0.5481, 0.2934], ["O", 0.2163, 0.5867, 0.1915], ["O", 0.5523, 0.047, 0.6672], ["O", 0.4408, 0.9046, 0.5329], ["Ta", 0.8379, 0.6233, 0.2858], ["O", 0.7752, 0.3449, 0.3625], ["O", 0.0437, 0.8172, 0.0328], ["O", 0.6834, 0.6556, 0.3395], ["O", 0.7059, 0.1328, 0.3078], ["Ta", 0.1846, 0.0824, 0.744], ["Ta", 0.4176, 0.2742, 0.1103], ["O", 0.2026, 0.932, 0.1056], ["O", 0.2851, 0.0862, 0.8837], ["O", 0.856, 0.615, 0.4634], ["O", 0.0315, 0.9297, 0.2158], ["O", 0.5207, 0.1653, 0.2116], ["Ta", 0.0027, 0.074, 0.5031], ["P", 0.6516, 0.6203, 0.9497], ["O", 0.2039, 0.2592, 0.7498], ["P", 0.2185, 0.4876, 0.1129], ["Ta", 0.3855, 0.7575, 0.4914], ["Ta", 0.846, 0.151, 0.7868], ["O", 0.7173, 0.4993, 0.9661], ["O", 0.0479, 0.593, 0.5624], ["Ta", 0.0736, 0.5557, 0.8721], ["O", 0.8669, 0.7359, 0.1797], ["O", 0.1522, 0.2356, 0.3631], ["Ta", 0.4388, 0.0596, 0.5506], ["Ta", 0.1787, 0.6656, 0.6425], ["P", 0.0774, 0.9193, 0.0936], ["Ta", 0.9855, 0.8577, 0.7173], ["O", 0.8477, 0.326, 0.8098], ["O", 0.7458, 0.3119, 0.1351], ["O", 0.3172, 0.0542, 0.6595], ["O", 0.0336, 0.1806, 0.8182], ["O", 0.1744, 0.7674, 0.27], ["O", 0.9638, 0.3039, 0.2304], ["O", 0.5959, 0.9701, 0.8722], ["O", 0.5781, 0.606, 0.0629], ["O", 0.3081, 0.8723, 0.3809], ["O", 0.1365, 0.4001, 0.1588], ["O", 0.9687, 0.6242, 0.9797], ["O", 0.4713, 0.2423, 0.5634], ["O", 0.1124, 0.8129, 0.6137], ["O", 0.8719, 0.097, 0.1618], ["Ta", 0.8831, 0.7628, 0.0034], ["O", 0.5708, 0.4873, 0.2581], ["O", 0.3355, 0.4278, 0.1036], ["O", 0.009, 0.7348, 0.4109], ["O", 0.5394, 0.0692, 0.4112], ["O", 0.6728, 0.291, 0.5531], ["O", 0.11, 0.951, 0.7752], ["O", 0.184, 0.5357, 0.9923], ["O", 0.1847, 0.5343, 0.7478], ["O", 0.5596, 0.2784, 0.3735], ["O", 0.8974, 0.0063, 0.7724], ["O", 0.8813, 0.1881, 0.6239], ["O", 0.9292, 0.5234, 0.7857], ["O", 0.2522, 0.0808, 0.2515], ["O", 0.3322, 0.2673, 0.2605], ["P", 0.2674, 0.1782, 0.3309], ["Ta", 0.8373, 0.3081, 0.5053], ["O", 0.1074, 0.1219, 0.6034], ["O", 0.1829, 0.4695, 0.3775], ["O", 0.3464, 0.2775, 0.9518], ["O", 0.0203, 0.3584, 0.6911], ["Ta", 0.069, 0.3852, 0.3202], ["O", 0.7863, 0.5181, 0.1934], ["Ta", 0.8287, 0.2352, 0.2459], ["P", 0.3806, 0.153, 0.9239], ["O", 0.3255, 0.7204, 0.6414], ["P", 0.8997, 0.4157, 0.7308], ["O", 0.0206, 0.0287, 0.0233], ["O", 0.5286, 0.4436, 0.49], ["O", 0.5239, 0.6783, 0.5222], ["O", 0.0996, 0.9945, 0.4042], ["P", 0.582, 0.0675, 0.7925], ["O", 0.4226, 0.6691, 0.3444], ["O", 0.6856, 0.1447, 0.7802], ["O", 0.8961, 0.1676, 0.4133], ["Ta", 0.1925, 0.9265, 0.2873], ["O", 0.9751, 0.3681, 0.4541]]}, "run_times": ["r²SCAN and HSE06 on the channel's crystal in our DFT code (8 atoms): 26 s on 16 vCPUs (Intel Xeon).", "melt, quench and vibrations of the glass with PET-MAD, 6 runs (105 atoms): 2,458 to 2,575 s each on 4 vCPUs (AMD EPYC).", "r²SCAN relaxation of the glass in our DFT code, 6 runs (105 atoms): 384 to 1,016 s each on 16 vCPUs (AMD EPYC, Intel Xeon).", "levels of the glass in our DFT code, once with HSE06 and twice with dielectric-dependent PBE0, 6 runs (105 atoms): 274 to 601 s each on 16 vCPUs (AMD EPYC, Intel Xeon).", "melt and quench of the insulator on the channel with PET-MAD, 10 runs (216 atoms): 609 to 1,135 s each on 16 vCPUs (AMD EPYC, Intel Xeon).", "r²SCAN relaxation of the stack in our DFT code, 10 runs (216 atoms): 138 to 379 s each on 16 vCPUs (AMD EPYC, Intel Xeon)."]}